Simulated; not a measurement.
{"formula": "La2Au5Ge3", "space_group": "Ibam", "property": "Mössbauer parameters", "of": {"nucleus": "197Au"}, "method": {"name": "r²SCAN", "program": "dft", "known_error": "Those of linear gold(I) were 11 to 38% too small, and those of square-planar gold(III) up to 1.9 mm/s off, most of all where the measured one is near zero."}, "notes": ["Spin–orbit coupling is left out, which can move the gradients at and beside Au. In our tests it moved some heavy elements' by next to nothing, and Bi's in Bi₂Se₃ by over half.", "Where the asymmetry is near 1, the signs and Vzz's axis say little.", "The line was fitted to shifts from −1.47 to +2.45 mm/s, so one outside that range may be further off."], "caution": "Some of these results are doubtful; see the notes after them.", "values": {"sites": {"Au1": {"isomer_shift_mm_per_s": null, "quadrupole_splitting_mm_per_s": -0.86, "Vzz_1e21_V_per_m2": -7.13, "asymmetry": 0.94, "Vzz_axis": "along a"}, "Au2": {"isomer_shift_mm_per_s": null, "quadrupole_splitting_mm_per_s": 0.33, "Vzz_1e21_V_per_m2": 2.72, "asymmetry": 0.96, "Vzz_axis": "at 87° to its shortest bond (to Ge)"}, "Au3": {"isomer_shift_mm_per_s": null, "quadrupole_splitting_mm_per_s": 0.42, "Vzz_1e21_V_per_m2": 3.7, "asymmetry": 0.6, "Vzz_axis": "along c"}}}, "structure": {"cell": {"a": 10.377, "b": 12.899, "c": 6.359}, "sites": [["La", "8j", 0.2426, 0.3713, 0], ["Au", "4a", 0, 0, 0.25], ["Au", "8g", 0, 0.2334, 0.25], ["Au", "8j", 0.1242, 0.6195, 0], ["Ge", "4b", 0.5, 0, 0.25], ["Ge", "8j", 0.1373, 0.1202, 0]], "relaxed_in": "r²SCAN", "starting_structure": "a calculated one from the Alexandria database"}, "ground_state": {"method": "r²SCAN", "program": "dft", "energy_above_hull_meV_per_atom": 6, "magnetic_order": "none"}, "notes_on_the_results": {"notes": ["The parameters are for atoms at rest. Velocities are for the γ ray of 77.3 keV. The splitting has the sign of eQVzz, for the ground level's tabulated quadrupole moment Q of +547 mb (Stone, IAEA, INDC(NDS)-0833, 2021). A site's number counts its element's sites in the structure's order.", "At Au1 the isomer shift comes out as +1.87 mm/s.", "At Au2 the isomer shift comes out as +2.15 mm/s.", "At Au2, a coarser mesh of k-points changes the quadrupole splitting by 0.02 mm/s.", "At Au3 the isomer shift comes out as +3.53 mm/s.", "By Löwdin's projections in the DFT code, Au1's d orbitals hold 9.61 electrons, and dxy + dx²−y² − (dxz + dyz)/2 − dz² is +0.03, with z along the axis of Vzz; Au2's d orbitals hold 9.64 electrons, and dxy + dx²−y² − (dxz + dyz)/2 − dz² is −0.03, with z along the axis of Vzz; Au3's d orbitals hold 9.55 electrons, and dxy + dx²−y² − (dxz + dyz)/2 − dz² is −0.01, with z along the axis of Vzz. These counts move charge from anions to cations, so they compare only between sites with like neighbours, and to about 0.03 electron. A positive imbalance makes Vzz more positive, but uneven p orbitals, which aren't counted, often outweigh it.", "The isomer shift is against a source in Pt, from the density at the nucleus by a straight line that is fitted to the measured shifts of 12 sites. It misses those by nearly a fifth of their range, so the shift isn't given as a value."]}, "run_times": {"this_property": ["r²SCAN single point with electric field gradients (20 atoms, 540 k-points): 2.1 min on 16 vCPUs (Intel Xeon).", "r²SCAN single point with electric field gradients on a coarser k-mesh as a check (20 atoms, 256 k-points): 73 s on 4 vCPUs (AMD EPYC).", "r²SCAN single point (20 atoms, 256 k-points): 53 s on 16 vCPUs (Intel Xeon).", "Together these used 52 vCPU-minutes."]}}